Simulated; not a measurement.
{"formula": "Sr2Ir2O7", "space_group": "Fd-3m", "property": "Bader charges", "method": {"name": "r²SCAN, with Bader's analysis of the density", "program": "our DFT code", "known_error": "In our tests on over 100 crystals, our DFT code's and VASP's mean charges of an element differed by 0.01 e in the median, and by about 0.3 e at most, in perchlorates, where our DFT code's match a calculation with all the electrons."}, "notes": ["Sites are numbered by element in the order of the structure's list, and are given only where an element's atoms differ by 0.05 e or more.", "A Bader charge is not an oxidation state: in a salt it's usually smaller, and in an alloy it also counts how the atoms share the space.", "Our own script averages the atoms' charges, and gives any maximum of the density on a bond between two like atoms of a non-metal or metalloid to those atoms.", "Electrons between the atoms, as in an electride, count as an atom's unless the density has a maximum there.", "The values leave out spin–orbit coupling.", "The remaining notes are on the crystal's structure and ground state.", "Without a U, r²SCAN can turn an insulating oxide or halide with moments into a metal.", "r²SCAN can give a metal moments that are too large, or that the real one lacks, and can choose the wrong order."], "caution": "The crystal's structure or ground state is in some doubt; see the notes after the results.", "values": {"mean_charges_e": {"Sr": 1.6, "Ir": 2.05, "O": -1.04}, "charges_of_unlike_sites_e": {"O1": -1.36, "O2": -0.99}, "mean_basin_volumes_Å3": {"Sr": 15.4, "Ir": 11.7, "O": 12.5}}, "structure": {"origin_choice": 2, "cell": {"a": 10.43}, "sites": [["Sr", "16c", 0, 0, 0], ["Ir", "16d", 0.5, 0.5, 0.5], ["O", "8a", 0.125, 0.125, 0.125], ["O", "48f", 0.433, 0.125, 0.125]], "relaxed_in": "r²SCAN", "starting_structure": "a calculated one from the Alexandria database"}, "ground_state": {"method": "r²SCAN", "program": "our DFT code", "energy_above_hull_meV_per_atom": 70, "magnetic_order": "ferromagnetic"}, "notes_on_the_results": {"notes": ["The remaining notes are on the crystal's structure and ground state.", "The crystal lies 70 meV per atom above another structure of this formula, one built by analogy with a form of Sr₂Sb₂O₇, in space group Imma.", "Spin–orbit coupling takes the ground state's density of states at the Fermi level from 0.55 to 0.39 per eV per atom. So large a change may come from a sharp peak, and is then unreliable."]}, "run_times": {"this_property": ["Our DFT code, r²SCAN single point with Bader charges (22 atoms, 432 k-points, spin-polarised): 25 s on 16 vCPUs (AMD EPYC)."]}}